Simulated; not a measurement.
{"formula": "CaF2", "space_group": "Fm-3m", "property": "the optical frequencies, with the atoms that move in each", "method": {"name": "lattice dynamics at Γ, starting from the crystal as relaxed in B3LYP", "program": "our DFT code", "run_in": "B3LYP", "as_run": ["Our DFT code calculated the vibrations at Γ by perturbation theory in B3LYP, for the relaxed crystal."], "in_general": "The harmonic frequencies at the zone centre of the primitive cell are calculated in the ground state's own method and magnetic order, for a metal or an insulator. They leave out the longitudinal shift, anharmonicity and the rest of the zone, so they can't show that a crystal is stable. Against 15 or more crystals' measurements, r²SCAN's and HSE06's highest frequency was typically 2 or 3% off, more if soft. Our DFT code gives the force constants, or VASP the forces on displaced atoms, from which our own scripts take them. The scripts impose the crystal's symmetry and the acoustic sum rule, and find the modes."}, "notes": ["Our DFT code calculated the vibrations at Γ by perturbation theory in B3LYP, for the relaxed crystal."], "structure": {"cell": {"a": 5.497}, "sites": [["Ca", "4a", 0, 0, 0], ["F", "8c", 0.25, 0.25, 0.25]], "relaxed_in": "B3LYP", "starting_structure": "a measured one from the Crystallography Open Database"}, "values": {"lowest_optical_vibration_at_Γ_in_cm⁻¹": 242, "highest_vibration_at_Γ_without_the_longitudinal_shift_in_cm⁻¹": 316}, "notes_on_the_results": {"notes": ["Optical vibrations at Γ in cm⁻¹, each with the element that has the largest share of its kinetic energy: 242 (×3, 51% F), 316 (×3, 100% F). In a polar crystal these are the transverse frequencies.", "Each element's frequency in cm⁻¹, if one of its atoms moved in every primitive cell, all in step, with the other atoms held, as a root mean square over sites and directions: Ca 169 and F 255. That leaves out the forces between an atom and its own copies, the nearest 3.9 Å away, so an atom that moved alone could be far faster. The root mean square of all the frequencies at Γ, with the three acoustic ones as zero, is 230 cm⁻¹."]}, "run_times": {"this_calculation": ["Our DFT code, B3LYP DFPT Γ-point phonons with their ground state (3 atoms, 6×6×6 k-mesh): 45 s on 16 vCPUs (Intel Xeon)."]}}